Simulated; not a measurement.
{"formula": "BaZnSi", "space_group": "P6_3/mmc", "property": "Bader charges", "method": {"name": "r²SCAN, with Bader's analysis of the density", "program": "our DFT code", "known_error": "In our tests on over 100 crystals, our DFT code's and VASP's mean charges of an element differed by 0.01 e in the median, and by about 0.3 e at most, in perchlorates, where our DFT code's match a calculation with all the electrons."}, "notes": ["A Bader charge is not an oxidation state: in a salt it's usually smaller, and in an alloy it also counts how the atoms share the space.", "Our own script averages the atoms' charges, and gives any maximum of the density on a bond between two like atoms of a non-metal or metalloid to those atoms.", "Electrons between the atoms, as in an electride, count as an atom's unless the density has a maximum there."], "values": {"mean_charges_e": {"Ba": 1.26, "Zn": -0.16, "Si": -1.1}, "mean_basin_volumes_Å3": {"Ba": 28.4, "Zn": 21.3, "Si": 31.0}}, "structure": {"cell": {"a": 4.349, "c": 9.848}, "sites": [["Ba", "2a", 0, 0, 0], ["Zn", "2c", "1/3", "2/3", 0.25], ["Si", "2d", "1/3", "2/3", 0.75]], "relaxed_in": "r²SCAN", "starting_structure": "a measured one from the Crystallography Open Database"}, "ground_state": {"method": "r²SCAN", "program": "our DFT code", "energy_above_hull_meV_per_atom": 0, "magnetic_order": "none"}, "run_times": {"this_property": ["Our DFT code, r²SCAN single point with Bader charges (6 atoms, 720 k-points): 12 s on 4 vCPUs (Intel Xeon)."]}}